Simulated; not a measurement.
{"formula": "BaSi4O9", "space_group": "P-6c2", "property": "surface energy and band edges", "of": {"face": "(1 1 -2 2)", "termination": "O, with 2 O at 0.75 Å, SiO at 1.23 Å, O at 1.35 Å, O at 1.62 Å and Si at 1.95 Å beneath it as cut"}, "method": {"name": "r²SCAN on a slab, with HSE06 for the band edges that are marked so", "program": "dft", "known_error": "In our tests on ten faces, ionisation energies were on average 0.4 eV off in HSE06 and 0.8 in r²SCAN, and up to 1.1 and 1.7 too low (MgO), and seven faces' affinities 0.3 and 0.4 eV off on average, and up to 0.9 and 1.2; the surface energy is untested."}, "notes": ["The band edges are the crystal's own, and leave out the face's states in the gap.", "The cut isn't flat, but goes round some atoms.", "The cut breaks 12.4 Ba–O (2.77 to 3.28 Å) and 7.8 Si–O (1.65 to 1.78 Å) bonds per nm², for the two new faces together.", "The slab is bare and stoichiometric. A learned potential (PET-OMat) chose its cut and starting positions, from which r²SCAN relaxed it, with its middle held. A reconstruction may have been missed.", "The remaining notes are on the crystal's structure and ground state.", "The gap in r²SCAN is typically 20 to 30% too narrow, by our tests."], "caution": "Some of these results are doubtful; see the notes after them.", "structure": {"cell": {"a": 6.511, "c": 9.376}, "sites": [["Ba", "2a", 0, 0, 0], ["Si", "2c", "1/3", "2/3", 0], ["Si", "6k", 0.4544, 0.0328, 0.25], ["O", "6k", 0.4024, 0.2567, 0.25], ["O", "12l", 0.1103, 0.4395, 0.107]], "relaxed_in": "r²SCAN", "starting_structure": "a calculated one from the Materials Project", "slab": {"atoms": 168, "thickness_A": 16.0, "surface_cell": {"a": 11.28, "b": 11.42, "gamma": 90.0}}}, "values": {"surface_energy_J_per_m2": 1.06, "ionisation_energy_eV": 7.66, "electron_affinity_eV": 2.62, "ionisation_energy_hse06_eV": 8.52, "electron_affinity_hse06_eV": 2.33, "gap_at_face_eV": 4.12, "filled_surface_states_above_valence_top_eV": 0.93, "tensile_surface_stress_averaged_over_directions_N_per_m": 2.0, "outer_atoms_move_out_from_slab_middle_A": {"O": -0.91}}, "ground_state": {"method": "r²SCAN", "program": "dft", "energy_above_hull_meV_per_atom": 9, "magnetic_order": "none"}, "notes_on_the_results": {"notes": ["Relaxing forms new Si–O bonds of 1.65 Å in place of severed ones.", "It moves Ba atoms by up to 1.7 Å, so the values are of a face that has rearranged, and may no longer end as it was cut.", "The surface energy isn't converged with thickness: a thinner slab gives 1.18 J/m²."]}, "run_times": {"this_property": ["The learned potential PET-OMat, first guess at the structure, which DFT may not use (28 atoms): 9 s on 4 vCPUs (Intel Xeon).", "The learned potential PET-OMat, screening and relaxations of candidate slabs, 6 runs: from 2.4 min (at most 128 atoms, 1 face) to 15 min (at most 128 atoms, 9 faces) on 16 vCPUs, summing to 36 min.", "r²SCAN relaxation in a fixed cell, 2 runs (4 k-points, cell with vacuum): 13 min (112 atoms, 7 steps) and 83 min (168 atoms, 13 steps) on 16 vCPUs.", "r²SCAN single point, 14 runs: from 14 s (56 atoms, 24 k-points) to 16 min (140 atoms, 36 k-points, cell with vacuum) on 16 vCPUs, summing to 51 min.", "r²SCAN single point, 4 runs (28 atoms): from 18 s (36 k-points) to 41 s (56 k-points) on 4 vCPUs, summing to 2.0 min.", "r²SCAN single point, 4 runs (cell with vacuum): from 5.7 min (140 atoms, 8 k-points) to 16 min (168 atoms, 45 k-points) on 32 vCPUs, summing to 49 min.", "r²SCAN single point with band energies (168 atoms, 4 k-points, bands at 12 k-points, cell with vacuum): 20 min on 16 vCPUs (AMD EPYC).", "r²SCAN single point with band energies, 2 runs (28 atoms, bands at 1 k-point): 15 s (18 k-points) and 20 s (48 k-points) on 4 vCPUs (Intel Xeon).", "HSE06 single point with band energies (28 atoms, 18 k-points, bands at 1 k-point): 50 s on 16 vCPUs (AMD EPYC).", "HSE06 single point (112 atoms, 4 k-points, cell with vacuum): 44 min on 32 vCPUs (AMD EPYC).", "Together these used 104 vCPU-hours.", "These runs were for 6 cuts of its faces together."]}}